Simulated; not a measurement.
{"formula": "Sc6GaAl2", "space_group": "P4_2/mnm", "property": "magnetic ordering temperature, exchange couplings and magnons", "method": {"name": "r²SCAN linear response, with a classical Monte Carlo", "program": "The DFT code and UppASD 6.0.2"}, "notes": ["The spins are turned slightly, with all the electrons free to relax, and the energy is mapped on E = −Σ J e·e over pairs of unit vectors, so a positive J favours parallel spins.", "The response is on a k-mesh of 256 points, with 192 empty bands and a smearing of 0.1 eV.", "The model leaves out anisotropy, which can hold a collinear order against a small gain.", "The Curie–Weiss temperature is much rougher than an ordering temperature, and can have the wrong sign where couplings compete.", "A coupling's neighbours are the number of such pairs that an atom of its first site has, on average.", "An element's sites are numbered as they come in the structure."], "caution": "Some of these results are doubtful; see the notes after them.", "structure": {"cell": {"a": 9.1, "c": 4.614}, "sites": [["Sc", "4f", 0.3724, 0.3724, 0], ["Sc", "8i", 0.0237, 0.3122, 0], ["Ga", "2a", 0, 0, 0], ["Al", "4g", 0.2983, 0.7017, 0]], "relaxed_in": "r²SCAN", "starting_structure": "a calculated one from the Alexandria database"}, "values": {"neel_temperature_K": null, "mean_field_temperature_K": null, "curie_weiss_temperature_K": 30, "model_keeps_the_order": false, "magnon_bandwidth_meV": null, "mean_spins_with_what_they_induce_μB": {"Sc1": 0.26, "Sc2": 0.17}, "chief_couplings": [{"pair": "Sc1–Sc2", "distance_Å": 3.17, "neighbours": 4, "spins": "parallel", "J_meV": 2.55}, {"pair": "Sc1–Sc2", "distance_Å": 3.22, "neighbours": 2, "spins": "half opposed", "J_meV": 1.3}, {"pair": "Sc1–Sc2", "distance_Å": 4.61, "neighbours": 2, "spins": "half opposed", "J_meV": -0.74}, {"pair": "Sc1–Sc2", "distance_Å": 4.71, "neighbours": 2, "spins": "opposed", "J_meV": -0.95}, {"pair": "Sc1–Sc2", "distance_Å": 4.71, "neighbours": 2, "spins": "opposed", "J_meV": -0.68}, {"pair": "Sc1–Sc1", "distance_Å": 3.28, "neighbours": 1, "spins": "opposed", "J_meV": -1.14}, {"pair": "Sc1–Sc1", "distance_Å": 5.57, "neighbours": 8, "spins": "half opposed", "J_meV": 0.86}, {"pair": "Sc2–Sc2", "distance_Å": 3.36, "neighbours": 4, "spins": "half opposed", "J_meV": 0.65}, {"pair": "Sc2–Sc2", "distance_Å": 3.45, "neighbours": 0.5, "spins": "opposed", "J_meV": 1.23}, {"pair": "Sc2–Sc2", "distance_Å": 3.45, "neighbours": 0.5, "spins": "opposed", "J_meV": 0.78}, {"pair": "Sc2–Sc2", "distance_Å": 3.71, "neighbours": 1, "spins": "opposed", "J_meV": -0.13}, {"pair": "Sc2–Sc2", "distance_Å": 4.32, "neighbours": 1, "spins": "parallel", "J_meV": 1.01}]}, "ground_state": {"method": "r²SCAN", "program": "dft", "energy_above_hull_meV_per_atom": 65, "magnetic_order": "antiferromagnetic", "kind_of_order_is_decided_in_this_method": false}, "notes_on_the_results": {"notes": ["No d or f shell in it has a moment of over 0.25 μB, so the model takes the atoms with the largest moments for its spins. Such moments needn't act as rigid spins, so its temperatures may be far off.", "In this calculation it is a metal.", "All of one atom's couplings add up to: Sc1 +20.1, Sc2 +8.62 meV. In such a sum each counts as positive where it favours this order. The model fades them out between 7 and 14 Å, and each sum is of the faded ones, though the chief couplings are given whole. Pairs that the crystal's symmetry relates have different couplings in this order, which no Heisenberg model on a rigid lattice would give. The couplings are therefore averaged for all but the magnons, and then add up to: Sc1 +19.2, Sc2 +8.53 meV. In the model, parallel spins lie 3.0 meV per spin above this order, with the structure held.", "Cooled in UppASD, the model ends in a spiral or canted state, 0.06 meV per spin below this order. That gain is 1.0% of the cooled state's energy. In that state the Sc1–Sc1 pairs at 5.57 Å that are opposed in this order have a mean cosine of 0.00, and the Sc1–Sc1 pairs at 5.57 Å that are parallel in this order have a mean cosine of 0.00.", "In a classical Monte Carlo (UppASD) the cooled state orders at 31 K, against 52 K in mean field. Since that state isn't the collinear order that was calculated, neither of its temperatures is given as a value. Couplings from small turns may not hold so far from the calculated order, so they suggest only that turning some spins would lower it. Moments this small change their size as they turn, which the model leaves out, so the temperatures may be wrong by a factor of two or more.", "The remaining notes are on the crystal's structure and ground state.", "The magnetic order is undecided, since the lowest states are too close to rank with confidence. DFT often gives a metal weak moments that the real one lacks, so this one's may not be real."]}, "run_times": {"this_property": ["r²SCAN single point (18 atoms, 54 k-points, spin-polarised, light settings): 61 s on 4 vCPUs (Intel Xeon).", "r²SCAN single point with exchange couplings (18 atoms, 256 k-points, spin-polarised): 2.8 h on 16 vCPUs (Intel Xeon).", "UppASD, classical Heisenberg Monte Carlo temperature scan with the model's ground state and spin waves (12 spins and 2,216 couplings per cell, supercells of some thousands of spins): 49 s on 16 vCPUs (AMD EPYC).", "Together these used 45 vCPU-hours."]}}